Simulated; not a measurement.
{"formula": "CuAuSe2", "space_group": "C2/m", "property": "electric field gradients and quadrupole couplings", "method": {"name": "r²SCAN+rVV10", "program": "dft", "known_error": "These runs use's own PAW data, which differ from the ground state's."}, "notes": ["The gradients are for atoms at rest. Vzz is the tensor's principal value of largest size. A coupling is the size of eQVzz/h, for the isotope's tabulated quadrupole moment Q (Stone, IAEA, INDC(NDS)-0833, 2021).", "Spin–orbit coupling is left out, which can move the gradients at and beside Au. In our tests it moved some heavy elements' by next to nothing, and Bi's in Bi₂Se₃ by over half."], "caution": "Some of these results are doubtful; see the notes after them.", "structure": {"cell": {"a": 7.837, "b": 3.558, "c": 6.188, "beta": 107.33}, "sites": [["Cu", "2a", 0, 0, 0], ["Au", "2d", 0, 0.5, 0.5], ["Se", "4i", 0.3388, 0, 0.782]], "relaxed_in": "r²SCAN+rVV10", "starting_structure": "a calculated one from the Alexandria database"}, "values": {"sites": {"Cu": {"Vzz_1e21_V_per_m2": -1.58, "asymmetry": 0.81, "isotope": "63Cu", "quadrupole_coupling_size_MHz": 8.4, "highest_NQR_line_MHz": 4.63}, "Au": {"Vzz_1e21_V_per_m2": -41.3, "asymmetry": 0.03, "Vzz_axis": "towards a neighbouring Se", "isotope": "197Au", "quadrupole_coupling_size_MHz": 546, "highest_NQR_line_MHz": 273}, "Se": {"Vzz_1e21_V_per_m2": 12.3, "asymmetry": 0.14}}}, "ground_state": {"method": "r²SCAN+rVV10", "program": "dft", "energy_above_hull_meV_per_atom": 35, "magnetic_order": "none"}, "notes_on_the_results": {"notes": ["By Löwdin's projections in the DFT code, Au's d orbitals hold 9.67 electrons, and dxy + dx²−y² − (dxz + dyz)/2 − dz² is +0.21, with z along the axis of Vzz. These counts move charge from anions to cations, so they compare only between sites with like neighbours, and to about 0.03 electron. A positive imbalance makes Vzz more positive, but uneven p orbitals, which aren't counted, often outweigh it.", "The gradient at Au is less sure than the known error says. Those of linear gold(I) were 11 to 38% too small, and those of square-planar gold(III) up to 1.9 mm/s off, most of all where the measured one is near zero.", "At Cu and Se, a coarser mesh of k-points may change the gradient by up to a quarter, or by 0.04 × 10²¹ V/m² where it is small.", "Where the asymmetry is near 1, Vzz's sign and axis say little."]}, "run_times": {"this_property": ["r²SCAN+rVV10 single point with electric field gradients (4 atoms, 12,960 k-points): 94 s on 16 vCPUs (Intel Xeon).", "r²SCAN+rVV10 single point with electric field gradients on a coarser k-mesh as a check (4 atoms, 5,184 k-points): 99 s on 4 vCPUs (Intel Xeon).", "r²SCAN+rVV10 single point (4 atoms, 2,800 k-points): 20 s on 16 vCPUs (AMD EPYC).", "Together these used 37 vCPU-minutes."]}}